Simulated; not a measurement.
{"formula": "Na2TlVBr6", "space_group": "P1", "property": "refractive index and optical absorption", "method": {"name": "r²SCAN+U+rVV10 by independent particles, moved to HSE06's gap, without excitons, local fields, phonons or spin–orbit coupling", "program": "dft", "known_error": "We have no test on magnets, and in our tests on 54 other crystals with direct gaps over 1.2 eV, it missed the refractive index measured below the gap by 3% on average."}, "notes": ["In a magnet one shift for all transitions is crude, and those within an ion's own shell, which colour many such crystals, are missing. If p, d or f levels of Tl form a band edge, spin–orbit coupling mixes them, which can brighten a weak or forbidden transition, though not one that parity forbids.", "HSE06 can hold up moments and open a false gap in a compound that is really a metal, as many with one d electron or a mixed valence are.", "The onsets share the error of HSE06's gap. In our tests on 44 magnetic insulators of 3d metals, HSE06 missed the measured gap, mostly an edge of absorption, by 0.7 eV on average, and was usually too wide.", "Coordinates of k are in the reciprocal axes of the conventional cell.", "The remaining notes are on the crystal's structure and ground state.", "In our tests on five chlorides and bromides, the gap in r²SCAN with a U was up to 1.5 eV too narrow.", "r²SCAN+U+rVV10 can choose the wrong magnetic order, or give one to a crystal that really has none.", "With a U, an order of the d orbitals can distort a crystal far more than it really does."], "caution": "The crystal's structure or ground state is in some doubt; see the notes after the results.", "structure": {"cell": {"a": 7.179, "b": 7.225, "c": 7.795, "alpha": 62.69, "beta": 62.83, "gamma": 60.4}, "sites": [["Na", "1a", 0, 0, 0], ["Na", "1a", 0.4772, 0.476, 0.5666], ["Tl", "1a", 0.1866, 0.1824, 0.4405], ["V", "1a", 0.6682, 0.6663, 0.9964], ["Br", "1a", 0.0389, 0.7338, 0.7799], ["Br", "1a", 0.2882, 0.6246, 0.231], ["Br", "1a", 0.4505, 0.0318, 0.777], ["Br", "1a", 0.628, 0.8492, 0.2315], ["Br", "1a", 0.744, 0.446, 0.7746], ["Br", "1a", 0.846, 0.2875, 0.2336]], "relaxed_in": "r²SCAN+U+rVV10 (U = 1 eV on V)", "starting_structure": "a calculated one from the Alexandria database"}, "values": {"refractive_index_at_long_wavelengths": 1.96, "electronic_permittivity": 3.83, "refractive_index_at_589_nm": 2.13, "refractive_index_at_589_nm_by_polarisation": {"at 39° from b": 2.05, "at 45° from c": 2.15, "another way at 45° from c": 2.18}, "birefringence_at_long_wavelengths": 0.029, "birefringence_at_589_nm": 0.125, "abbe_number": null, "onset_of_direct_absorption_at_1_per_μm_eV": 2.26, "onset_above_band_gap_eV": 0.09, "onset_of_direct_absorption_at_10_per_μm_eV": 3.6, "direct_absorption_at_589_nm_per_μm": 0, "efficiency_of_an_ideal_solar_cell_0.5_μm_thick_by_direct_absorption_percent": 15.5}, "ground_state": {"method": "r²SCAN+U+rVV10", "program": "dft", "energy_above_hull_meV_per_atom": 55, "magnetic_order": "ferromagnetic", "kind_of_order_is_decided_in_this_method": false}, "notes_on_the_results": {"notes": ["Every transition is moved up by 0.99 eV, which makes the least direct gap 2.26 eV, as in HSE06. The band gap in HSE06 is 2.16 eV, and without phonons nothing is absorbed between the two.", "The transition across r²SCAN+U+rVV10's least direct gap, at a point near k = (0.14, 0.22, 0.48), is weak: its Kane energy 2|p|²/m is 0.15 eV, as a mean over polarisations. No transition at that point up to 3.0 eV higher has a mean Kane energy of 1 eV.", "Up to 9 eV, the mean ε₂, smoothed by 0.1 eV, has peaks of 0.96 at 2.4 eV, 1.5 at 3.7 eV, 2.7 at 4.7 eV and 4.5 at 6.8 eV.", "The mean index doesn't rise from 656 nm to 486, where it is 2.06 and 1.99, so it has no Abbe number.", "Sunlight (AM1.5G) offers 11.3 mA/cm² above the band gap of 2.16 eV, of which a film 500 nm thick on a mirror, with no reflection at its front, absorbs 9.0 by direct transitions. With only the radiative loss of a perfect absorber with that gap, a film's efficiency would be 15.5%.", "The remaining notes are on the crystal's structure and ground state.", "The crystal's relaxation began in space group R3 with 10 atoms in the primitive cell, and didn't keep that symmetry.", "The magnetic order is undecided, since the lowest states are too close to rank with confidence. The spins lie 7.2 Å or more apart and hardly couple, so they would be paramagnetic at all but the lowest temperatures.", "The gap depends on the order: in r²SCAN+U+rVV10 and on the same k-points, another state, with opposed spins and no net moment, has a gap that is 0.09 eV wider."]}, "run_times": {"this_property": ["HSE06 single point with band energies (10 atoms, 3×3×3 k-mesh, bands at 12 k-points, spin-polarised): 1.8 min on 16 vCPUs (Intel Xeon).", "r²SCAN+U+rVV10 single point with independent-particle optics (10 atoms, 144 k-points, 72-point k-mesh for the optics, 102 bands, k·p interpolation between the k-points, spin-polarised): 1.9 min on 16 vCPUs (Intel Xeon).", "r²SCAN+U+rVV10 single point with independent-particle optics (10 atoms, 144 k-points, 1 k-point for the optics, 22 empty bands, spin-polarised): 2.8 min on 16 vCPUs (Intel Xeon).", "Together these used 1.7 vCPU-hours."]}}